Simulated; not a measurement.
{"property": "core-level binding energies and their shifts (XPS)", "surface": "hydroxylated monoclinic HfO₂(-111), with 2.3 terminal OH and 2.3 bridging OH per nm²", "species": "Hthd (2,2,6,6-tetramethyl-3,5-heptanedione (enol)), after a reaction on the surface. It is split into C11H19O2 (bonded to the surface's Hf) and H (bonded to the surface's O). Within the adsorbate 1 O–H bond opened.", "structure_from": "r²SCAN+rVV10 in our DFT code relaxed it, after a search with a learned potential. That search was for the whole adsorbate and met this product on the way, so other products may lie lower, and the barrier to it wasn't calculated. In that functional it lies at -2.08 eV from the clean slab and the free adsorbate.", "series": ["Core levels of the products of the adsorption of the β-diketones on hydroxylated monoclinic HfO₂(-111), with 2.3 terminal OH and 2.3 bridging OH per nm², changing the end groups", "Core levels of the products of the adsorption of Hthd on hydroxylated crystalline oxides, changing the oxide", "Core levels of the products of the adsorption of Hthd on the metals, nitrides and oxides that meet in selective deposition, changing the surface"], "slab": "The slab was cut from the bulk crystal, with 3 trilayers, of which the lowest is held. Water was split on it, at places that were sought with the learned potential PET-MAD and ranked in r²SCAN+rVV10. Its back has the same ending, which is held too. Its pattern was then repeated in a wider cell. Here its cell has 36 H, 106 O, 48 Hf and 11 C in all, on 1.75 nm², which makes 0.57 of the added species per nm². A terminal OH can lean over to bridge two Hf at almost no change of energy, so an adsorbate can move it. On the like face of ZrO₂ every OH is bridging.", "definition": "A binding energy is the energy that takes one electron out of that atom's core shell, with the other electrons relaxed and the nuclei held, as in the main line of an X-ray photoelectron spectrum (XPS). It counts from the clean face's vacuum level, with the substrate's own lines held where they are on the clean face, as spectra are aligned in practice. A measured spectrum counts from the sample's Fermi level, and so lies several eV lower, so it's the distances between the lines here, the substrate's included, that compare with one. A shift is this line less the other, so that a positive one is a higher binding energy. Its initial-state part is the change in the depth of the shell's Kohn–Sham level without a hole, and its final-state part is the rest, which is negative where the hole is better screened. Satellites, multiplets and vibrations are left out.", "method": "Plane-wave PAW DFT in VASP 6.6.1, in r²SCAN, HSE06 and PBEsol, all on that one structure, with a cutoff of 450 eV, real-space projectors, Gaussian smearing of 0.05 eV, the Γ point, and the Coulomb kernel cut off across the vacuum. The PAW files are H, O, Hf_sv_GW and C. Each energy is the difference of two self-consistent total energies, with and without the hole (ΔSCF). The hole is spherical and has no spin, and the rest of the core is frozen. The runs have no spin. The electron leaves the slab. Our own classical correction turns the thin slab, with a hole in every cell, into a thick solid with one hole. It treats the hole as a charge in a layered dielectric (after Komsa and Pasquarello, Phys. Rev. Lett. 110, 095505, 2013), whose permittivity is the slab's own answer to a field in r²SCAN. With a hole the bands' fillings are held, with few or no empty bands, so VASP's warnings of too few bands and of their order are expected. The energy is minimised until a step gains under 3 meV, or for at most 16 steps (twice, if those still gain over 30), in PBEsol from the ground state's orbitals, and then in each other functional from the last one's. That aims at the state which grows out of the ground state, though where the hole pulls an empty level down, electrons can drift into it. Charges are Bader's, from critic2, and count the hole's own. They're only a rough guide to a shift, since a hole makes its atom's basin swell, and the border between two atoms of one element moves easily. So a species' gain of Bader electrons overstates what the hole draws from the slab, most of all where its atom is bonded to the surface. A bond here is a distance within about 0.4 Å of the sum of two covalent radii.", "scale": "The calculation gives only differences, so each functional is made to match one measured line of each element, which no shift depends on: O 1s at 539.9 eV in H2O gas (as given by Ozaki et al., 2016); C 1s at 290.84 eV in CH4 gas (as given by Wang and Chong, 2025); Hf 4f7/2 at 14.2 eV from the Fermi level in hafnium (as given by the X-Ray Data Booklet), with HSE06 made to match r²SCAN on HfCl4 gas instead. ", "known_errors": "Our lab check was on OH, water and small molecules on oxides, half of them on TiO₂. r²SCAN missed 14 measured shifts between two lines of one element in one sample by 0.30 eV on average, or 11% of their mean size (HSE06 by 0.31 eV and PBEsol by 0.29 eV), and by 1.1 at most, and had the right sign in 14 of the 14 of 0.2 eV or more. It missed 4 distances between lines of unlike elements by 0.34 eV on average, or 0.16% (HSE06 by 0.26 eV and PBEsol by 0.53 eV), and by 0.5 at most. That met our own marks. It had no case like this one, with such a species on this sort of substrate, so these values' errors may be larger. A transition metal's own line in a compound is less sure: r²SCAN missed 6 measured shifts of Ti, Cr, Fe and Co between gases by 0.45 eV on average, or 18% (HSE06 by 0.30 eV). The scale of Hf is set in a metallic crystal, and carries over to other materials less well. On such scales r²SCAN's binding energies of gases were off from measurements by -0.1 to +0.1 eV for Sn, -1.2 to -0.3 eV for Ti, -1.1 to -0.3 eV for Cr, +0.3 to +0.4 eV for Fe and +0.2 to +0.9 eV for Co (at most 0.3%), and no other element was tested. A distance between such a line and another element's has that error too, and shifts between like compounds should be surer. On the molecules by which we chose the PAW files, r²SCAN's shifts differed on average from those of all-electron PySCF, whose whole core relaxes, by 0.03 eV for O (2%; 8 molecules; 0.05 eV in the final-state part alone), 0.05 eV for C (1%; 10 molecules; 0.03 eV in the final-state part alone) and 0.04 eV for Hf (2%; 3 molecules; 0.25 eV in the final-state part alone). In tests on a few insulators and semiconductors, a line moved by 0.03 eV on average and 0.16 at most with the holes twice as far apart, at the same coverage (21 holes, in PBEsol); by 0.03 eV on average and 0.10 at most with a thicker slab (9 holes, in PBEsol); by 0.01 eV on average and 0.08 at most with a finer k-mesh (15 holes, in PBEsol); by 0.03 eV on average and 0.13 at most with a cutoff of 600 eV and exact projectors (9 holes, in r²SCAN). Between our thin slabs of one compound, the distance of the substrate's own lines from each other varies by up to about 0.4 eV (0.7 in SrTiO₃). No shift of a surface species from a free molecule was checked against measurements, and such a one also has the error of the face's vacuum level. The lines are for this coverage, and include the field of the species in the other cells. In three PBEsol tests outside metals, a quarter of the coverage moved a line by 0.14 to 0.37 eV, or 14 to 27% of the species' change to the vacuum level. A line also depends on its structure: bonds 0.02 Å shorter moved one molecule's Hf 4f by 0.22 eV.", "substrate": {"about": "Its own lines are of a hole on one atom near the clean slab's middle, which is only 5 Å under its outermost atoms, moved by their initial-state shifts to the mean of that element's atoms there.", "binding_energy_eV": {"Hf 4f7/2": {"r²SCAN": 21.33, "HSE06": 21.31, "PBEsol": 20.97}, "O 1s": {"r²SCAN": 535.2, "HSE06": 535.2, "PBEsol": 535.35}}, "standard_deviation_of_those_atoms'_levels_in_r²SCAN_eV": {"Hf": 0.05, "O": 0.21}, "electronic_permittivity_in_the_slab's_middle_in_r²SCAN": 4.5, "change_of_the_vacuum_level_from_the_clean_face's_in_r²SCAN_eV": -0.79}, "lines": [{"line": "O 1s", "atom": "O1", "which_is": "O in C11H19O2, bonded to C, and to Hf of the surface", "atoms_like_it_with_itself": 2, "bond_lengths_ang": {"C": [1.29], "surface Hf": [2.25]}, "hydrogen_bonds": ["accepted from O, 1.68 Å from the H"], "height_over_the_clean_face's_outermost_heavy_atom_ang": 0.4, "binding_energy_eV": {"r²SCAN": 536.65, "HSE06": 536.57, "PBEsol": 536.72}, "shifts": [{"from": "the substrate's own line", "eV": {"r²SCAN": 1.44, "HSE06": 1.38, "PBEsol": 1.37}, "initial-state_part_in_r²SCAN_eV": 0.79, "final-state_part_in_r²SCAN_eV": 0.65}, {"from": "free Hthd's O bonded to C", "eV": {"r²SCAN": -0.31, "HSE06": -0.35, "PBEsol": -0.37}, "initial-state_part_in_r²SCAN_eV": 0.83, "final-state_part_in_r²SCAN_eV": -1.14}], "in_r²SCAN": {"bader_charge_without_and_with_the_hole_e": [-1.28, -0.76], "species'_gain_of_bader_electrons_with_the_hole": 0.18, "range_of_the_like_atoms'_initial-state_shifts_from_this_one_eV": [0.0, 0.22], "correction_for_the_hole's_images_already_included_eV": 2.19}}, {"line": "C 1s", "atom": "C2", "which_is": "C in C11H19O2, bonded to O and 2 C", "atoms_like_it_with_itself": 2, "bond_lengths_ang": {"O": [1.29], "C": [1.39, 1.54]}, "height_over_the_clean_face's_outermost_heavy_atom_ang": 1.7, "binding_energy_eV": {"r²SCAN": 291.91, "HSE06": 292.12, "PBEsol": 291.86}, "shifts": [{"from": "free Hthd's C bonded to O and 2 C (the mean of 2 such atoms, at 292.26 eV in r²SCAN, which lie from 292.21 to 292.31)", "eV": {"r²SCAN": -0.35, "HSE06": -0.34, "PBEsol": -0.4}, "initial-state_part_in_r²SCAN_eV": 0.88, "final-state_part_in_r²SCAN_eV": -1.23}], "in_r²SCAN": {"bader_charge_without_and_with_the_hole_e": [0.74, -0.37], "species'_gain_of_bader_electrons_with_the_hole": 0.17, "range_of_the_like_atoms'_initial-state_shifts_from_this_one_eV": [0.0, 0.14], "correction_for_the_hole's_images_already_included_eV": 2.26}}, {"line": "C 1s", "atom": "C3", "which_is": "C in C11H19O2, bonded to 3 H and C", "atoms_like_it_with_itself": 6, "bond_lengths_ang": {"H": [1.09, 1.09, 1.09], "C": [1.53]}, "height_over_the_clean_face's_outermost_heavy_atom_ang": 2.0, "binding_energy_eV": {"r²SCAN": 289.91, "HSE06": 289.95, "PBEsol": 289.89}, "shifts": [{"from": "free Hthd's C bonded to 3 H and C (the mean of 6 such atoms, at 290.37 eV in r²SCAN, which lie from 290.15 to 290.46)", "eV": {"r²SCAN": -0.46, "HSE06": -0.44, "PBEsol": -0.5}, "initial-state_part_in_r²SCAN_eV": 0.58, "final-state_part_in_r²SCAN_eV": -1.04}], "in_r²SCAN": {"bader_charge_without_and_with_the_hole_e": [-0.06, -1.11], "species'_gain_of_bader_electrons_with_the_hole": 0.1, "range_of_the_like_atoms'_initial-state_shifts_from_this_one_eV": [-0.09, 0.15], "correction_for_the_hole's_images_already_included_eV": 2.31}}, {"line": "C 1s", "atom": "C4", "which_is": "C in C11H19O2, bonded to H and 2 C", "atoms_like_it_with_itself": 1, "bond_lengths_ang": {"H": [1.08], "C": [1.39, 1.41]}, "height_over_the_clean_face's_outermost_heavy_atom_ang": 2.3, "binding_energy_eV": {"r²SCAN": 289.29, "HSE06": 289.3, "PBEsol": 289.36}, "shifts": [{"from": "free Hthd's C bonded to H and 2 C", "eV": {"r²SCAN": -0.43, "HSE06": -0.44, "PBEsol": -0.47}, "initial-state_part_in_r²SCAN_eV": 0.65, "final-state_part_in_r²SCAN_eV": -1.08}], "in_r²SCAN": {"bader_charge_without_and_with_the_hole_e": [0.01, -1.27], "species'_gain_of_bader_electrons_with_the_hole": 0.14, "correction_for_the_hole's_images_already_included_eV": 2.3}}, {"line": "C 1s", "atom": "C5", "which_is": "C in C11H19O2, bonded to 4 C", "atoms_like_it_with_itself": 2, "bond_lengths_ang": {"C": [1.53, 1.53, 1.53, 1.54]}, "height_over_the_clean_face's_outermost_heavy_atom_ang": 2.5, "binding_energy_eV": {"r²SCAN": 290.55, "HSE06": 290.65, "PBEsol": 290.63}, "shifts": [{"from": "free Hthd's C bonded to 4 C (the mean of 2 such atoms, at 290.85 eV in r²SCAN, which lie from 290.72 to 290.98)", "eV": {"r²SCAN": -0.31, "HSE06": -0.29, "PBEsol": -0.35}, "initial-state_part_in_r²SCAN_eV": 0.63, "final-state_part_in_r²SCAN_eV": -0.94}], "in_r²SCAN": {"bader_charge_without_and_with_the_hole_e": [0.07, -0.99], "species'_gain_of_bader_electrons_with_the_hole": 0.11, "range_of_the_like_atoms'_initial-state_shifts_from_this_one_eV": [0.0, 0.06], "correction_for_the_hole's_images_already_included_eV": 2.36}}, {"line": "Hf 4f7/2", "atom": "Hf6", "which_is": "surface Hf bonded to 6 O, and to O of the species", "atoms_like_it_with_itself": 2, "bond_lengths_ang": {"O": [2.07, 2.08, 2.13, 2.15, 2.17, 2.29], "species O": [2.25]}, "height_over_the_clean_face's_outermost_heavy_atom_ang": -1.8, "binding_energy_eV": {"r²SCAN": 21.45, "HSE06": 21.44, "PBEsol": 21.09}, "shifts": [{"from": "the substrate's own line", "eV": {"r²SCAN": 0.12, "HSE06": 0.14, "PBEsol": 0.12}, "initial-state_part_in_r²SCAN_eV": 0.1, "final-state_part_in_r²SCAN_eV": 0.02}], "in_r²SCAN": {"bader_charge_without_and_with_the_hole_e": [2.68, 2.83], "correction_for_the_hole's_images_already_included_eV": 1.93}}, {"line": "O 1s", "atom": "O7", "which_is": "surface O bonded to 2 H and Hf", "atoms_like_it_with_itself": 1, "bond_lengths_ang": {"H": [0.96, 0.99], "Hf": [2.27]}, "hydrogen_bonds": ["donated to O, 1.68 Å from the H"], "height_over_the_clean_face's_outermost_heavy_atom_ang": 0.1, "binding_energy_eV": {"r²SCAN": 539.29, "HSE06": 539.28, "PBEsol": 539.15}, "shifts": [{"from": "the substrate's own line", "eV": {"r²SCAN": 4.09, "HSE06": 4.08, "PBEsol": 3.81}, "initial-state_part_in_r²SCAN_eV": 2.31, "final-state_part_in_r²SCAN_eV": 1.78}], "in_r²SCAN": {"bader_charge_without_and_with_the_hole_e": [-1.3, -0.87], "correction_for_the_hole's_images_already_included_eV": 2.08}}], "agreement_of_the_functionals": {"shifts_whose_sign_they_agree_on": 8, "shifts_whose_sign_they_disagree_on": 0, "their_mean_span": "0.08 eV, or 9% of the shifts' mean size"}, "clean_face's_top_atoms'_binding_energies_in_r²SCAN_eV": ["O bonded to H and Hf, 0.0 Å deep: 535.96", "Hf bonded to 7 O, 1.9 Å deep: 21.28", "Hf bonded to 7 O, 2.2 Å deep: 21.59", "O bonded to H and 2 Hf, 0.6 Å deep: 536.22", "O bonded to 3 Hf, 1.3 Å deep: 534.75", "O bonded to 3 Hf, 1.2 Å deep: 535.15", "Hf bonded to 6 O, 1.9 Å deep: 21.52", "O bonded to 4 Hf, 2.8 Å deep: 535.51", "O bonded to 3 Hf, 2.0 Å deep: 534.75", "O bonded to 3 Hf, 1.7 Å deep: 535.11", "O bonded to 3 Hf, 3.2 Å deep: 535.19"], "structure": {"about": "In Å, with z along the outward normal. The atoms with lines are numbered, and the rest of the species and the slab's nearest atoms follow.", "cell_ang": [[14.53, 0.0, 0.0], [-5.945, 12.018, 0.0], [0.0, 0.0, 26.0]], "atoms": ["O1 0.00 0.00 0.00", "C2 -0.25 0.05 1.26", "C3 0.72 2.32 1.62", "C4 -1.29 -0.62 1.89", "C5 -3.48 -1.88 2.14", "Hf6 -0.36 0.43 -2.18", "O7 1.26 -2.33 -0.26", "C -4.56 -0.89 1.65", "C -3.88 -3.33 1.85", "C -3.31 -1.72 3.65", "C -2.23 -1.52 1.33", "O -2.14 -2.03 0.18", "C 0.76 0.86 2.09", "C 2.15 0.28 1.79", "C 0.51 0.82 3.60", "H -4.28 0.14 1.90", "H -5.51 -1.12 2.13", "H -4.70 -0.95 0.57", "H -3.17 -4.02 2.31", "H -3.87 -3.54 0.78", "H -4.86 -3.54 2.26", "H -3.19 -0.67 3.95", "H -2.46 -2.29 4.03", "H -4.21 -2.09 4.15", "H -1.42 -0.42 2.94", "H 2.38 0.34 0.73", "H 2.91 0.84 2.34", "H 2.21 -0.76 2.13", "H 1.28 1.40 4.10", "H -0.45 1.26 3.86", "H 0.55 -0.20 3.99", "H 1.53 2.88 2.08", "H -0.22 2.80 1.91", "H 0.84 2.37 0.53", "H 2.03 -2.41 0.31", "H 0.77 -1.49 -0.05", "H -5.61 -3.12 0.12", "H -1.20 2.93 0.12", "O -0.43 0.18 -4.23", "O -2.25 -0.25 -1.65", "O 1.70 -0.14 -2.21", "Hf -2.22 -2.42 -1.93", "O 0.30 2.43 -1.75", "O -0.30 -1.74 -2.28", "Hf 1.68 -2.24 -2.49", "O -1.92 1.87 -3.03", "H -0.52 -3.89 -0.37", "O -4.04 -3.65 -1.73", "O -6.24 -2.67 -0.45", "O 3.13 2.05 -1.05", "O -1.15 -4.11 -1.06", "O 3.19 -3.55 -1.70", "O -1.87 3.37 -0.41", "O -5.62 -0.14 -2.12", "H 3.95 2.43 -0.65", "Hf 2.07 3.56 -2.12", "Hf -5.61 -2.28 -2.36", "O 1.06 -4.17 -3.07"]}, "run_times": ["the ground state of a slab in VASP, in PBEsol and then r²SCAN and then HSE06, with its answer to a field (201 atoms): 9,224 s on 16 vCPUs (AMD EPYC).", "a core hole of a slab in VASP, in PBEsol and then r²SCAN and then HSE06, 7 runs (201 atoms): 5,503 to 10,371 s each on 16 vCPUs (AMD EPYC, Intel Xeon)."]}